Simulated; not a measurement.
{"material": "amorphous B₇₀Si₁₆Al₁₄ oxide", "nominal_atomic_percent": {"Al": 5.43, "B": 27.13, "O": 61.24, "Si": 6.2}, "how_its_cells_were_made": "The learned potential PET-MAD-S 1.6 cooled 6 melts of about 98 atoms (starting temperature 3200 to 3800 K) at 87 to 100 K/ps, with its pressure corrected to DFT's, to 45% of their starting temperature, and then to 300 K in a few ps. VASP, in r²SCAN+rVV10 without spin, then relaxed each glass's atoms and volume at 0 K. Springs kept the hot anions from pairing. So fast a quench leaves more disorder than a real glass has, and the composition may really crystallise or unmix.", "cell": "Number 3 of 6. One cell's values scatter about the glass's.", "atoms_in_the_cell": {"Al": 5, "B": 27, "O": 60, "Si": 6}, "structure": {"method": "A learned potential's quench, last relaxed in r²SCAN+rVV10 by our DFT code.", "cubic_cell_side_angstrom": 10.852, "positions_angstrom": {"Al": [[0.71, 2.34, 7.07], [9.77, 8.95, 1.97], [8.95, 2.08, 7.88], [2.56, 10.78, 6.35], [2.45, 7.44, 6.64]], "B": [[1.81, 1.61, 4.46], [7.38, 1.52, 0.65], [9.86, 6.56, 9.68], [10.16, 9.07, 9.8], [8.6, 0.98, 5.32], [5.49, 3.97, 7.12], [8.46, 7.3, 3.81], [6.55, 1.49, 9.22], [9.59, 0.2, 0.67], [3.25, 7.93, 1.39], [4.36, 5.99, 7.8], [5.01, 0.74, 0.37], [0.01, 6.05, 7.41], [8.92, 8.89, 7.67], [0.58, 2.56, 2.61], [0.31, 1.4, 9.88], [5.55, 8.77, 4.24], [2.93, 1.72, 10.19], [8.15, 5.0, 4.15], [5.01, 0.59, 7.35], [7.41, 8.42, 5.8], [4.83, 9.84, 2.1], [9.83, 0.86, 3.22], [8.62, 5.13, 0.46], [6.75, 3.8, 1.34], [9.71, 4.33, 6.03], [0.1, 4.53, 1.13]], "O": [[7.56, 1.6, 4.68], [5.81, 0.7, 8.48], [5.51, 3.89, 1.9], [7.3, 4.88, 0.72], [3.54, 5.3, 8.69], [0.36, 9.78, 9.15], [9.97, 5.94, 8.5], [1.13, 6.72, 7.5], [9.8, 9.61, 0.26], [4.44, 3.19, 7.53], [3.2, 7.03, 2.39], [3.78, 0.13, 7.52], [6.83, 4.77, 3.92], [5.12, 9.76, 3.41], [4.17, 5.11, 3.88], [0.24, 7.87, 1.91], [9.57, 0.45, 4.49], [8.83, 4.19, 5.02], [7.46, 2.61, 1.41], [5.49, 5.33, 7.29], [5.17, 7.47, 4.11], [8.1, 7.45, 5.13], [1.67, 1.37, 9.89], [2.36, 7.78, 0.34], [8.89, 6.24, 10.56], [8.2, 0.51, 0.48], [6.4, 9.13, 5.23], [9.82, 10.76, 2.2], [5.49, 0.88, 6.11], [8.76, 6.01, 3.44], [6.15, 1.46, 10.64], [1.19, 2.4, 5.38], [3.76, 0.79, 10.78], [2.57, 0.52, 4.76], [4.11, 8.99, 1.33], [1.79, 3.41, 7.89], [1.87, 9.15, 6.8], [8.53, 8.34, 2.95], [9.0, 8.8, 9.03], [10.49, 1.8, 8.74], [10.76, 7.6, 10.12], [9.9, 3.25, 6.89], [2.66, 7.06, 4.96], [6.52, 3.33, 6.47], [4.01, 7.2, 7.37], [5.21, 2.74, 4.27], [0.99, 0.48, 7.09], [3.45, 2.95, 9.91], [1.64, 1.89, 3.11], [10.42, 5.47, 6.24], [8.68, 0.88, 6.67], [9.6, 4.33, 0.95], [10.15, 2.14, 2.88], [7.63, 2.24, 9.0], [0.85, 3.65, 1.83], [0.75, 5.6, 0.56], [7.72, 8.68, 7.1], [10.04, 9.19, 6.9], [10.51, 1.11, 0.19], [5.41, 0.08, 1.46]], "Si": [[0.89, 7.2, 0.62], [5.4, 4.15, 3.5], [6.2, 2.12, 5.39], [3.22, 3.73, 8.5], [3.76, 6.68, 3.88], [0.53, 9.82, 7.54]]}}, "density": {"method": "The volume that VASP's r²SCAN+rVV10 gave after the learned potential's quench.", "known_error": "It was 4% from the measured density (root mean square) in 45 oxide glasses and dense films.", "g_per_cm3": 2.02}, "thermal_conductivity": {"method": "Calculated by the harmonic theory of Allen and Feldman, in r²SCAN+rVV10 without spin, by our plane-wave PAW DFT code. That relaxed the cell's atoms again at its volume, to 0.003 eV/Å, and found its force constants by perturbation theory, at 500 eV and Γ. They were interpolated to 4×4×4 wavevectors, with the long-ranged forces of the Born charges. A mode's diffusivity sums its couplings to the others by the heat flux, and we gave that sum's delta function a Gaussian's standard deviation of 2 meV, which is four spacings of the lower half of the modes. The modes have Bose–Einstein statistics, and the structure is frozen at every temperature. Anharmonicity, the long free paths of sound waves, any electrons' heat and a film's interfaces are left out.", "known_error": "It usually reads low, and it failed its check on films. For about 55 bulk oxide glasses at room temperature, it gave a median 0.8 of the measured value, and 0.65 to 1.1 for eight in ten. About a quarter of those were measured as diffusivities, which we multiplied by our own heat capacities. For 19 oxide and nitride films the median was 0.8 too, but that range was 0.5 to 1.6, and it predicted the changes between one laboratory's films no better than assuming none. In–Zn and In–Ga–Zn oxides read 0.45 to 0.75, and no oxide of Hf or Zr could be checked. Other temperatures are nearly unchecked, and the cold values can be much lower still, as Si₃N₄'s was at 100 K.", "at_300_k_w_per_m_k": 0.667, "along_x_y_and_z_at_300_k_w_per_m_k": [0.683, 0.607, 0.712], "by_temperature_w_per_m_k": {"100 K": 0.308, "150 K": 0.427, "200 K": 0.523, "250 K": 0.602, "300 K": 0.667, "400 K": 0.768, "500 K": 0.841, "600 K": 0.893}}, "dielectric_response": {"method": "Perturbation theory in r²SCAN+rVV10 by our DFT code, on a shifted 2×2×2 mesh, with the ions' part from the harmonic modes at Γ. One soft mode can dominate that part in a cell.", "known_error": "These weren't themselves checked against measurements. In 356 oxide cells both constants were a median 2% above those of a method in VASP, whose static constant erred by about 25% against measured oxides. That one was 1.6 to 1.8 times too high for five of nine films with much La or Zr, and only 0.4 to 0.6 of the four highest measured constants, those of Nb₂O₅, SrTa₂O₆, LaLuO₃ and a bismuth borate.", "electronic_dielectric_constant": 2.19, "static_dielectric_constant": 3.83, "mean_born_charges_e": {"Al": 2.68, "B": 2.27, "O": -1.56, "Si": 3.13}}, "run_times": ["r²SCAN+rVV10 relaxation, perturbation theory with a field and Allen–Feldman sums in our DFT code (98 atoms): 374 s on 16 vCPUs (AMD EPYC)."]}